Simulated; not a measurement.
{"formula": "SrLa2Te3", "space_group": "Immm", "property": "orbital make-up of the electronic states", "method": {"name": "r²SCAN+rVV10, with Löwdin's projections of the states", "program": "our DFT code", "known_error": "In our tests on 61 crystals, our DFT code and VASP agreed within 0.05 eV on a centre and 1 point on a share nine times in ten, but another choice of orbitals often changes a share by 10 to 60% of itself, and typically moves a centre by 0.1 eV, or by 0.3 for an early metal's d and 0.7 for a metal's p."}, "notes": ["Our DFT code projects the states on free atoms' orbitals, made orthogonal by Löwdin's method, and our own script averages over energy, so counts and shares are approximate.", "A shell's centre is the mean energy of the middle 80% of its filled states, over all its element's atoms, and its marks are the means around their 10% and 90% points. Its count includes its share of the bonds, so a formally empty shell has one too.", "Energies are from the Fermi level, and states are counted down to −12 eV, or −17 for La 5d, Te 5s and Te 5p. A shell may have gaps between its marks, so its centre is a mean and needn't be a level. Weight in a distant band can pull a mark far out, and the centre too.", "Densities of states are of both spins, and are converged to about 5%, except beside narrow peaks and in dips. Those at the Fermi level are averaged over about 0.1 eV, so beside a steep edge they take in its tail.", "The rest of the states lies in shells that aren't named, such as most elements' outer s, or in no orbital, as between the atoms. Most metals' empty p shells aren't projected on, so their neighbours' counts and shares take in part of that weight.", "The empty d shell of Sr is projected on for the shares, and not for the counts.", "The d shells of Sr and La are wide enough to take in part of the neighbours' states, so their weight in the filled states and at the Fermi level can be too high.", "The f shell of La is empty in the free atom, so its count is mixed in from other states, and its weight in the filled states and at the Fermi level depends much on the projection.", "These states are calculated without spin–orbit coupling, which would split Te 5p."], "caution": "The crystal's structure or ground state is in some doubt; see the notes after the results.", "values": {"filled_shells": {"La 5d": {"electrons_per_atom": 2.2, "centre_eV": null, "lower_mark_eV": null, "upper_mark_eV": -0.2}, "La 4f": {"electrons_per_atom": 0.2, "centre_eV": -2.2, "lower_mark_eV": -4.1, "upper_mark_eV": -0.1}, "Te 5s": {"electrons_per_atom": 1.7, "centre_eV": -12.21, "lower_mark_eV": -12.4, "upper_mark_eV": -12.0}, "Te 5p": {"electrons_per_atom": 4.7, "centre_eV": -3.9, "lower_mark_eV": -4.8, "upper_mark_eV": -3.2}}, "states_at_the_fermi_level_per_eV_per_atom": 0.51, "mean_states_per_eV_per_atom_in_ranges_from_the_fermi_level": {"−1.5 to 0 eV": 0.22, "−0.3 to 0 eV": 0.46, "0 to 0.3 eV": 0.6, "0 to 1.5 eV": 3.04}, "shares_at_the_fermi_level_percent": {"La 5d": 65, "La 4f": 13, "Sr 4d": 10, "Te 5p": 6, "the rest": 6}, "states_at_the_fermi_level_per_eV_per_atom_of_its_element": {"Sr 4d": 0.3, "La 5d": 0.98, "La 4f": 0.2, "Te 5s": 0.003, "Te 5p": 0.062}}, "structure": {"cell": {"a": 4.582, "b": 6.514, "c": 13.874}, "sites": [["Sr", "2a", 0, 0, 0], ["La", "4i", 0, 0, 0.3348], ["Te", "2d", 0.5, 0, 0.5], ["Te", "4j", 0.5, 0, 0.1676]], "relaxed_in": "r²SCAN+rVV10", "starting_structure": "a calculated one from the Alexandria database"}, "ground_state": {"method": "r²SCAN+rVV10", "program": "our DFT code", "energy_above_hull_meV_per_atom": 33, "magnetic_order": "none"}, "notes_on_the_results": {"notes": ["Part of La 5d lies far down, among the s bands, which pull its lower mark down to −8.5 eV, and can pull its centre too, which comes out at −3.03 eV, so neither is given as a value.", "Within 1.5 eV of the Fermi level the density of states, per eV and atom and averaged over about 0.1 eV, is highest (10.35) at +1.30 eV. It stays above half of that from +1.07 to +1.48 eV. Unaveraged, it is under 0.002, as in a gap or a very light band, from about −2.53 to −1.28 eV.", "The remaining notes are on the crystal's structure and ground state.", "Another structure of this formula, one from OQMD in space group P-3m1, lies 18 meV per atom below the crystal."]}, "run_times": {"this_property": ["Our DFT code, r²SCAN+rVV10 single point with density of states, 2 runs (6 atoms, 8×8×8 k-mesh, 15×15×15 k-mesh for the density of states): 40 to 43 s each on 16 vCPUs.", "Of these, the runs added for the analysis of the shells (methods run: r²SCAN+rVV10) used 11 vCPU-minutes.", "Of these, the runs added for the analysis of the Fermi level (methods run: r²SCAN+rVV10) used 11 vCPU-minutes.", "A calculation may also rest on runs that weren't added for it."]}}